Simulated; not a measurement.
{"formula": "SrAu5In2", "space_group": "Immm", "property": "Bader charges", "method": {"name": "r²SCAN, with Bader's analysis of the density", "program": "our DFT code", "known_error": "In our tests on over 100 crystals, our DFT code's and VASP's mean charges of an element differed by 0.01 e in the median, and by about 0.3 e at most, in perchlorates, where our DFT code's match a calculation with all the electrons."}, "notes": ["Sites are numbered by element in the order of the structure's list, and are given only where an element's atoms differ by 0.05 e or more.", "A Bader charge is not an oxidation state: in a salt it's usually smaller, and in an alloy it also counts how the atoms share the space.", "Our own script averages the atoms' charges, and gives any maximum of the density on a bond between two like atoms of a non-metal or metalloid to those atoms.", "Electrons between the atoms, as in an electride, count as an atom's unless the density has a maximum there.", "The values leave out spin–orbit coupling."], "values": {"mean_charges_e": {"Sr": 1.48, "Au": -0.59, "In": 0.72}, "charges_of_unlike_sites_e": {"Au1": -0.34, "Au2": -0.65}, "mean_basin_volumes_Å3": {"Sr": 19.3, "Au": 24.5, "In": 19.8}}, "structure": {"cell": {"a": 4.272, "b": 7.073, "c": 11.992}, "sites": [["Sr", "2a", 0, 0, 0], ["Au", "2d", 0.5, 0, 0.5], ["Au", "8l", 0, 0.2014, 0.3798], ["In", "4j", 0.5, 0, 0.2606]], "relaxed_in": "r²SCAN", "starting_structure": "a calculated one from the Alexandria database"}, "ground_state": {"method": "r²SCAN", "program": "our DFT code", "energy_above_hull_meV_per_atom": 47, "magnetic_order": "none"}, "run_times": {"this_property": ["Our DFT code, r²SCAN single point with Bader charges (8 atoms, 480 k-points): 31 s on 4 vCPUs (AMD EPYC)."]}}